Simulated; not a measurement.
{"formula": "K2TlRuCl6", "space_group": "P-1", "property": "magnetic ordering temperature, exchange couplings and magnons", "method": {"name": "r²SCAN+rVV10 fit to collinear orders' energies, with a classical Monte Carlo", "program": "The DFT code and UppASD 6.0.2", "known_error": "On insulators in our tests, it came within a quarter of the measured ordering temperature for 8 of 17, and was mostly too high."}, "notes": ["The couplings are from the energies of collinear orders, with the relaxed crystal held. 15 runs were made, in cells of up to 40 atoms. The k-meshes have 18 to 36 points.", "The Curie–Weiss temperature is much rougher than an ordering temperature, and can have the wrong sign where couplings compete.", "With the same couplings, quantum spins S would have mean-field and Curie–Weiss temperatures (S + 1)/S times as large as these classical ones.", "The values leave out spin–orbit coupling.", "The remaining notes are on the crystal's structure and ground state.", "Without a U, the gap in r²SCAN+rVV10 of a compound with moments on an open d shell can be several times too narrow.", "The magnetic orders were compared without spin–orbit coupling, which is strong on Ru, and can change which is lowest.", "r²SCAN+rVV10 can choose the wrong magnetic order, or give one to a crystal that really has none."], "caution": "Some of these results are doubtful; see the notes after them.", "structure": {"cell": {"a": 6.794, "b": 7.039, "c": 7.55, "alpha": 63.88, "beta": 63.53, "gamma": 64.48}, "sites": [["K", "2i", 0.2664, 0.2269, 0.2732], ["Tl", "1a", 0, 0, 0], ["Ru", "1h", 0.5, 0.5, 0.5], ["Cl", "2i", 0.1774, 0.372, 0.6518], ["Cl", "2i", 0.2758, 0.7941, 0.6526], ["Cl", "2i", 0.3922, 0.7276, 0.1947]], "relaxed_in": "r²SCAN+rVV10", "starting_structure": "a calculated one from the Alexandria database"}, "values": {"neel_temperature_K": null}, "ground_state": {"method": "r²SCAN+rVV10", "program": "dft", "energy_above_hull_meV_per_atom": 47, "magnetic_order": "antiferromagnetic"}, "notes_on_the_results": {"notes": ["The fit is too poor for any of the figures below to be given as a value. Such a misfit comes from couplings of more than two spins, from orbitals that are filled differently in different orders, or from longer couplings than could be fitted.", "They are fitted to E = −Σ J e·e over pairs of unit vectors, so a positive J favours parallel spins. There are 6 couplings, out to 7.7 Å, which take in those of longer bonds. Of the couplings, 4 are too small to tell from none, and taken as none. The fit misses the energies by 0.54 meV per spin, where those energies span 6.5 meV per spin. The spins are Ru 1.0 μB, by the orders' net moments.", "The chief couplings in meV, each with the first atom's number of such neighbours and how their spins lie: Ru–Ru −1.83 (2 at 6.79 Å, opposed), −1.19 (2 at 7.73 Å, opposed).", "All of one atom's couplings add up to: Ru +6.04 meV. In such a sum each counts as positive where it favours this order. In the model, parallel spins lie 6.0 meV per spin above this order, with the structure held.", "In the model this order is stable against every small turn, so no spiral, canting or other order lies lower.", "In a classical Monte Carlo (UppASD) it orders at 9.8 K, against 23 K in mean field. In one direction its order has next to no stiffness, since its layers or chains are hardly coupled or since couplings cancel, and a lone layer or chain of such spins never quite orders. So the Monte Carlo's figure is only an estimate: the temperature at which the order spreads across the finite sample that was simulated, or across one of its layers. Whether and where the real crystal orders would depend on its anisotropy and on quantum fluctuations, which are left out. The Curie–Weiss temperature is −23 K for these classical spins.", "Magnons, by UppASD's linear spin-wave theory without anisotropy: their band is 12 meV wide, and long waves travel at 9.7 km/s in the fastest direction. The long waves' speed in the slowest direction couldn't be settled.", "The remaining notes are on the crystal's structure and ground state.", "The crystal's relaxation began in space group R-3 with 10 atoms in the primitive cell, and didn't keep that symmetry."]}, "run_times": {"this_property": ["r²SCAN+rVV10 single point, 15 runs (spin-polarised): from 29 s (20 atoms, 36 k-points) to 1.7 min (40 atoms, 24 k-points) on 16 vCPUs (Intel Xeon), summing to 13 min.", "UppASD, classical Heisenberg Monte Carlo temperature scan with the model's ground state and spin waves (2 spins and 4 couplings per cell, supercells of some thousands of spins): 27 s on 16 vCPUs (AMD EPYC).", "Together these used 3.6 vCPU-hours."]}}